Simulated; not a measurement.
{"formula": "Cs2Na2ZrTe4", "space_group": "C222", "property": "spin–orbit splittings at the band edges", "method": {"name": "r²SCAN with spin–orbit coupling", "program": "dft", "known_error": "In our tests on 11 semiconductors with no atom heavier than tellurium, r²SCAN's split-off energies were typically 5% under the measured ones (in Carrier and Wei, arXiv:cond-mat/0403409), while its gaps are usually too narrow, and its spin splittings have had only one test against measurement (Sakano et al., arXiv:1205.3005)."}, "notes": ["The bands, and so the gap, were made self-consistent with spin–orbit coupling, with no atom moved.", "Coordinates of k are in the reciprocal axes of the conventional cell.", "The remaining notes are on the crystal's structure and ground state.", "The gap in r²SCAN+rVV10 is typically 20 to 30% too narrow, by our tests."], "structure": {"cell": {"a": 7.18, "b": 15.061, "c": 7.098}, "sites": [["Cs", "4k", 0.25, 0.25, 0.2661], ["Na", "2a", 0, 0, 0], ["Na", "2c", 0.5, 0, 0.5], ["Zr", "2b", 0, 0.5, 0], ["Te", "8l", 0.2187, 0.3901, 0.7816]], "relaxed_in": "r²SCAN+rVV10", "starting_structure": "a calculated one, made by putting other elements into a structure from the Materials Project or the Crystallography Open Database and relaxing it with the learned potential PET-OMat"}, "values": {"r²SCAN_gap_without_the_coupling_eV": 2.08, "r²SCAN_gap_with_the_coupling_eV": 2.04, "valence_top_at": "near k = (0.03, 0, 0.49)", "conduction_bottom_at": "near k = (0.03, 0, 0.49)", "valence_spin_splitting_meV": 6, "valence_spin_splitting_coefficient_α_eV_Å": 0.13, "conduction_spin_splitting_meV": 0, "conduction_spin_splitting_coefficient_α_eV_Å": 0.09}, "ground_state": {"method": "r²SCAN+rVV10", "program": "dft", "energy_above_hull_meV_per_atom": 32, "magnetic_order": "none"}, "notes_on_the_results": {"notes": ["Without the coupling, neither edge is a threefold level that lies clear of the other bands, so no split-off energy is given.", "Spins at the valence edge: the band's two branches lie 6.3 meV apart. The edge lies 0.025 Å⁻¹ from the zone-boundary point k = (0, 0, 0.5), where time reversal makes them meet, and 1.0 meV higher than the band there. Near that point they part by 2αk, with a linear coefficient α of 0.13 eV Å along [1 0 0] and 0.06 across it. The spins point towards the point or away from it, in a radial pattern. Their component along any one axis makes up at most 68% of their squared length, with each direction of k weighted by its splitting squared. Rashba's pattern makes up 0% of the spins' squared length, with the same weights.", "Spins at the conduction edge: the band's two branches lie within 1 meV of each other. Near the zone-boundary point k = (0, 0, 0.5) they part by 2αk, with a linear coefficient α of 0.09 eV Å along [1 0 0], under 0.05 along [0 0 1], and next to nothing at right angles to both. The spins point towards the point or away from it, in a radial pattern, one way where k lies along [0 0 1] and the other way where it lies across that. Their component along any one axis makes up at most 88% of their squared length, with each direction of k weighted by its splitting squared. Rashba's pattern makes up 0% of the spins' squared length, with the same weights."]}, "run_times": {"this_property": ["r²SCAN single point, 2 runs (9 atoms): 26 s (36 k-points) and 47 s (120 k-points) on 4 vCPUs (Intel Xeon).", "r²SCAN single point with band energies, 2 runs (9 atoms, 36 k-points): 26 s (bands at 4 k-points) and 47 s (bands at 33 k-points) on 4 vCPUs (Intel Xeon).", "r²SCAN+SOC single point with band energies (9 atoms, 36 k-points, with a search for the band edges over many further k-points): 70 s on 16 vCPUs (Intel Xeon).", "Together these used 28 vCPU-minutes."]}}